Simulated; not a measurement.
{"material": "amorphous SiO₂/largely crystalline HfO₂ with an oxide layer of 75% Pm and 25% Sn", "family": "dipole layers between amorphous silica and largely crystalline hafnia", "design": {"dopant": "Sn", "codopant": "Pm", "share": 75}, "added_cations_1e14_per_cm2": {"Pm": 5.44, "Sn": 1.81}, "method": "Learned potentials made this structure. NEP89 quenched the two films, and PET-MAD relaxed them, and then, with every mass set to 25 u, melted the middle of the stack at 5000 K, held it at 3200 K for 4.5 ps, cooled it to 1400 K in 9 ps and then to 100 K, and relaxed it. r²SCAN in our DFT code at 500 eV (PAW, Γ point, dipole correction) then relaxed it for up to 12 steps, towards 0.12 eV/Å. Atoms tagged 0 stayed where the potentials put them, and those tagged 2 moved as one body. The undoped stacks' and crystalline oxides' values were calculated beforehand in our DFT code, with the same PAW files. A threshold shift is the vacuum step of a blank, which is the same stack with a layer of HfO₂, less this stack's. The learned potential is poor for open 4f shells, so it melted La in place of Pm, and only the DFT relaxation tells the two apart. There Pm is trivalent, with its 4f electrons held in the core, so their levels are left out of the gap.", "check_against_measurements": "This method missed its check: for six elements, differences between mean shifts were 0.32 V off, where 0.25 was allowed and predicting no change gives 0.44. That supports a large change's direction, and not its size. The other quantities are unchecked. No measured shift was compared for Pm. No measured shift was compared for Sn.", "limits": "There is no silicon channel, gate metal or fixed charge, and the layer was put at the interface by hand. The potentials have no explicit long-range electrostatics. PET-MAD's energies favour large dipoles more than r²SCAN's do, so it probably exaggerates differences between layers. The slab's free faces can set its gap. The melt's height is fixed by an assumed volume for each oxide, which the added thickness mostly repeats.", "note": "This is one small glass. Its step scatters from glass to glass by 0.6 to 1.2 V, depending on the layer, so only the mean of many is a prediction. A state's shares are as our DFT code divides it among the atoms, and another division would give other shares.", "caution": "Some of these results are doubtful; see the notes after them.", "zero_of_the_shifts": "The blank only adds HfO₂ to HfO₂, which should shift nothing, yet its vacuum step lies 0.26 ± 0.05 V from that of the stack with no layer, for an unknown cause. So the zero of these shifts is unsure by about that much, and those from the blank were mostly more negative than the measured ones.", "threshold_shift_of_all_cells_V": {"mean": -0.425, "standard_error": 0.08, "cells": 123, "mean_from_the_stack_with_no_layer": -0.168}, "r2SCAN": {"vacuum_step_hafnia_less_silica_eV": -0.133, "slab_gap_eV": 3.102, "highest_filled_state_shares": {"O": 0.96, "Si": 0.0, "Hf": 0.04, "Sn": 0.0, "Pm": 0.0}, "lowest_empty_state_shares": {"O": 0.58, "Si": 0.03, "Hf": 0.11, "Sn": 0.21, "Pm": 0.07}, "threshold_shift_V": -1.689, "largest_force_left_eV_per_angstrom": 0.099, "dopants": {"Pm": {"effective_coordination_number": 5.71, "oxygen_bond_angstrom": 2.438, "share_of_its_oxygens_on_Si": 0.48, "share_of_its_oxygens_on_Hf": 0.63}, "Sn": {"effective_coordination_number": 4.87, "oxygen_bond_angstrom": 2.025, "share_of_its_oxygens_on_Si": 0.4, "share_of_its_oxygens_on_Hf": 0.5}}, "Si_O_Si_bridges": 41, "oxygens_on_one_Si": 14, "O_O_bonds": 0}, "structure_from_the_learned_potentials": {"cell_angstrom": [10.5, 10.5, 29.0], "elements": "O O Si O O O O O O Si Si Si Si O O Si O Si O O O Si Si O O Si O O Si O O O O Si O Si Si O O Si O O O O O O O O Si O O O Si O O O O Si Si Si Si O Si Si O O O O O Si O O Hf O O Hf O Hf Hf O O O Hf Hf O O Hf O Hf O Hf O O O Hf O Hf O O O O O Hf O O O O O O O O O O O O O O O O Hf O O Hf Hf O O O Hf O O Hf Hf O O O Hf O O Hf Hf O Hf Hf Hf O O Sn O O O O O O Pm O Pm O Pm Pm Pm Sn Pm O O O", "tags": "110010010100100011101110111010101001111001101001011001010110000100111010212121212121211122222212111112212222111211112111111211222211222212212122111111111111111111111", "positions_angstrom": [[0.151, 3.0, 12.626], [4.614, 8.438, 9.735], [0.344, 5.976, 6.014], [9.718, 9.804, 5.202], [5.084, 2.166, 10.088], [4.152, 6.838, 7.701], [7.251, 0.693, 5.086], [9.582, 3.992, 10.404], [0.529, 8.757, 7.321], [7.424, 0.588, 12.979], [0.458, 9.596, 8.693], [3.5, 6.407, 6.274], [3.74, 4.802, 11.448], [6.832, 5.11, 6.564], [0.654, 3.058, 7.745], [5.507, 4.121, 6.432], [7.18, 10.466, 9.529], [8.576, 0.016, 10.369], [7.88, 5.486, 8.974], [6.113, 8.684, 7.706], [2.982, 2.073, 8.445], [4.162, 3.02, 9.055], [8.198, 4.838, 10.427], [4.323, 5.068, 5.817], [0.824, 7.22, 11.581], [1.608, 8.574, 11.196], [4.714, 3.683, 12.182], [5.189, 3.599, 7.94], [1.378, 2.014, 8.708], [5.562, 2.706, 5.56], [7.036, 3.783, 10.895], [8.28, 10.356, 7.29], [6.368, 1.614, 12.3], [6.818, 10.139, 7.973], [4.544, 0.043, 5.17], [1.644, 9.93, 13.589], [6.19, 6.124, 15.119], [5.674, 8.245, 12.307], [9.624, 9.486, 9.666], [5.759, 1.071, 5.724], [3.595, 9.379, 7.321], [4.521, 6.184, 11.166], [8.633, 1.421, 13.617], [9.48, 6.137, 6.943], [4.778, 6.379, 18.035], [8.721, 3.647, 7.294], [3.735, 7.748, 5.312], [1.636, 8.992, 9.642], [0.486, 8.895, 5.687], [1.14, 2.332, 10.275], [0.976, 9.777, 12.102], [1.92, 6.02, 6.491], [4.563, 8.34, 8.125], [3.777, 0.335, 16.021], [1.916, 9.595, 5.242], [3.439, 4.189, 9.958], [0.292, 7.362, 5.117], [4.579, 7.802, 11.227], [5.844, 2.812, 11.362], [8.717, 0.44, 5.818], [3.476, 9.358, 5.692], [0.119, 4.393, 5.535], [10.071, 3.192, 6.529], [10.27, 2.689, 11.085], [9.642, 1.796, 5.817], [0.574, 0.648, 8.317], [3.125, 8.33, 11.781], [2.026, 5.875, 15.203], [9.223, 1.459, 10.699], [8.234, 5.179, 7.431], [4.621, 6.612, 15.076], [5.866, 0.78, 7.32], [6.586, 5.927, 22.387], [0.152, 2.682, 15.497], [4.838, 7.041, 22.096], [8.5, 7.646, 19.836], [6.585, 4.554, 23.859], [3.099, 10.37, 17.791], [1.339, 3.264, 23.487], [6.5, 8.432, 20.106], [3.088, 4.555, 23.858], [6.361, 1.193, 20.282], [8.338, 8.514, 23.483], [10.362, 10.138, 18.413], [1.34, 9.769, 21.9], [6.224, 9.965, 17.004], [9.49, 0.987, 15.407], [4.742, 1.195, 18.34], [3.086, 5.927, 22.384], [3.087, 9.804, 23.859], [10.088, 0.681, 22.383], [10.087, 4.557, 23.86], [3.088, 2.114, 23.913], [6.588, 7.364, 23.912], [1.408, 5.224, 19.679], [1.339, 4.518, 21.903], [9.49, 3.327, 17.415], [10.089, 6.072, 20.237], [6.984, 7.582, 15.317], [7.824, 6.982, 17.993], [9.371, 9.356, 16.057], [8.336, 4.519, 21.904], [8.338, 3.263, 23.486], [9.594, 5.031, 16.396], [10.088, 2.116, 23.911], [3.087, 7.363, 23.909], [4.838, 1.792, 22.096], [10.088, 7.367, 23.911], [10.369, 0.661, 20.162], [0.344, 3.559, 18.972], [3.669, 3.567, 15.854], [8.336, 9.768, 21.899], [1.529, 9.168, 17.436], [1.548, 1.103, 18.145], [4.28, 9.085, 18.92], [5.268, 3.68, 18.497], [8.337, 7.043, 22.095], [3.025, 0.274, 13.467], [9.484, 1.184, 17.429], [6.615, 5.179, 18.345], [3.065, 6.287, 20.305], [8.036, 2.592, 15.869], [3.559, 5.441, 16.488], [6.587, 0.678, 22.386], [1.889, 8.424, 14.223], [3.134, 1.004, 20.285], [10.087, 9.807, 23.852], [1.339, 8.514, 23.483], [4.837, 9.765, 21.902], [1.339, 1.795, 22.096], [6.139, 10.14, 19.105], [1.388, 2.034, 19.88], [4.838, 4.516, 21.901], [6.588, 2.114, 23.912], [6.588, 9.805, 23.858], [4.838, 8.511, 23.485], [2.511, 4.994, 12.504], [8.337, 1.795, 22.095], [3.087, 0.678, 22.387], [4.75, 7.306, 19.803], [1.337, 7.044, 22.094], [4.623, 2.462, 19.967], [10.086, 5.929, 22.387], [4.838, 3.263, 23.485], [7.956, 3.789, 18.484], [6.994, 5.55, 13.855], [1.454, 6.531, 13.371], [6.497, 5.998, 20.185], [0.711, 0.365, 14.51], [8.085, 10.005, 11.871], [6.715, 10.216, 14.117], [1.958, 5.745, 17.806], [10.136, 8.158, 18.813], [0.343, 7.078, 16.549], [2.806, 3.541, 19.864], [2.091, 2.495, 14.262], [6.182, 4.982, 16.283], [9.006, 4.172, 14.202], [5.656, 2.313, 16.499], [8.041, 7.614, 12.891], [7.695, 8.688, 16.859], [4.643, 9.255, 14.477], [8.192, 9.602, 18.733], [10.058, 6.441, 14.025], [8.318, 6.015, 11.49]]}, "structure_after_r2SCAN": {"cell_angstrom": [10.5, 10.5, 29.0], "elements": "O O Si O O O O O O Si Si Si Si O O Si O Si O O O Si Si O O Si O O Si O O O O Si O Si Si O O Si O O O O O O O O Si O O O Si O O O O Si Si Si Si O Si Si O O O O O Si O O Hf O O Hf O Hf Hf O O O Hf Hf O O Hf O Hf O Hf O O O Hf O Hf O O O O O Hf O O O O O O O O O O O O O O O O Hf O O Hf Hf O O O Hf O O Hf Hf O O O Hf O O Hf Hf O Hf Hf Hf O O Sn O O O O O O Pm O Pm O Pm Pm Pm Sn Pm O O O", "tags": "110010010100100011101110111010101001111001101001011001010110000100111010212121212121211122222212111112212222111211112111111211222211222212212122111111111111111111111", "positions_angstrom": [[0.048, 2.985, 12.616], [4.622, 8.413, 9.73], [0.344, 5.976, 6.014], [9.718, 9.804, 5.202], [5.055, 2.144, 10.025], [4.152, 6.838, 7.701], [7.251, 0.693, 5.086], [9.529, 3.965, 10.379], [0.529, 8.757, 7.321], [7.286, 0.511, 12.901], [0.458, 9.596, 8.693], [3.5, 6.407, 6.274], [3.648, 4.746, 11.427], [6.832, 5.11, 6.564], [0.654, 3.058, 7.745], [5.507, 4.121, 6.432], [7.172, 10.45, 9.525], [8.562, -0.043, 10.379], [7.846, 5.467, 8.96], [6.113, 8.684, 7.706], [2.96, 2.053, 8.412], [4.133, 3.007, 9.021], [8.154, 4.827, 10.421], [4.323, 5.068, 5.817], [0.954, 7.094, 11.426], [1.618, 8.537, 11.16], [4.68, 3.665, 12.128], [5.189, 3.599, 7.94], [1.365, 2.011, 8.714], [5.562, 2.706, 5.56], [7.009, 3.753, 10.893], [8.28, 10.356, 7.29], [6.251, 1.523, 12.188], [6.818, 10.139, 7.973], [4.544, 0.043, 5.17], [1.506, 9.848, 13.557], [5.957, 6.009, 14.937], [5.649, 8.143, 12.299], [9.615, 9.458, 9.641], [5.759, 1.071, 5.724], [3.595, 9.379, 7.321], [4.358, 6.17, 11.159], [8.478, 1.397, 13.495], [9.48, 6.137, 6.943], [4.493, 6.235, 17.858], [8.721, 3.647, 7.294], [3.735, 7.748, 5.312], [1.653, 9.008, 9.62], [0.486, 8.895, 5.687], [1.101, 2.324, 10.278], [0.835, 9.64, 12.073], [1.92, 6.02, 6.491], [4.563, 8.34, 8.125], [3.606, 0.13, 15.872], [1.916, 9.595, 5.242], [3.386, 4.154, 9.92], [0.292, 7.362, 5.117], [4.531, 7.774, 11.216], [5.794, 2.784, 11.307], [8.717, 0.44, 5.818], [3.476, 9.358, 5.692], [0.119, 4.393, 5.535], [10.071, 3.192, 6.529], [10.21, 2.664, 11.067], [9.642, 1.796, 5.817], [0.574, 0.648, 8.317], [3.141, 8.438, 11.775], [1.816, 5.759, 15.085], [9.196, 1.406, 10.697], [8.234, 5.179, 7.431], [4.396, 6.52, 14.854], [5.866, 0.78, 7.32], [6.306, 5.737, 22.177], [-0.103, 2.595, 15.392], [4.558, 6.851, 21.886], [8.247, 7.462, 19.64], [6.305, 4.364, 23.649], [2.855, 10.197, 17.618], [1.059, 3.074, 23.277], [6.252, 8.265, 19.9], [2.808, 4.365, 23.648], [6.088, 1.016, 20.083], [8.058, 8.324, 23.273], [10.118, 9.962, 18.2], [1.06, 9.579, 21.69], [5.994, 9.793, 16.803], [9.252, 0.891, 15.285], [4.498, 1.034, 18.142], [2.806, 5.737, 22.175], [2.807, 9.614, 23.649], [9.808, 0.491, 22.173], [9.807, 4.367, 23.65], [2.808, 1.924, 23.704], [6.308, 7.174, 23.702], [1.153, 5.06, 19.476], [1.059, 4.328, 21.693], [9.191, 3.218, 17.289], [9.812, 5.928, 20.028], [6.733, 7.485, 15.138], [7.509, 6.82, 17.801], [9.154, 9.22, 15.871], [8.056, 4.329, 21.694], [8.058, 3.073, 23.277], [9.359, 4.94, 16.27], [9.808, 1.925, 23.701], [2.807, 7.173, 23.7], [4.558, 1.602, 21.887], [9.808, 7.176, 23.701], [10.115, 0.464, 19.954], [0.084, 3.395, 18.8], [3.42, 3.38, 15.654], [8.056, 9.578, 21.689], [1.304, 8.972, 17.262], [1.296, 0.932, 17.938], [4.03, 8.924, 18.736], [4.997, 3.5, 18.257], [8.057, 6.853, 21.886], [2.84, 0.26, 13.406], [9.227, 1.062, 17.289], [6.327, 5.037, 18.15], [2.795, 6.121, 20.104], [7.766, 2.516, 15.745], [3.357, 5.279, 16.313], [6.307, 0.488, 22.176], [1.806, 8.338, 14.153], [2.871, 0.83, 20.066], [9.807, 9.617, 23.643], [1.059, 8.324, 23.273], [4.557, 9.575, 21.692], [1.059, 1.605, 21.886], [5.894, 9.972, 18.897], [1.116, 1.856, 19.677], [4.558, 4.326, 21.691], [6.308, 1.924, 23.703], [6.308, 9.615, 23.648], [4.558, 8.321, 23.275], [2.402, 4.866, 12.464], [8.057, 1.604, 21.885], [2.807, 0.488, 22.177], [4.484, 7.158, 19.636], [1.057, 6.854, 21.884], [4.353, 2.296, 19.768], [9.807, 5.739, 22.177], [4.558, 3.072, 23.275], [7.697, 3.697, 18.382], [6.894, 5.44, 13.76], [1.32, 6.431, 13.272], [6.195, 5.824, 19.987], [0.524, 0.268, 14.449], [8.027, 9.901, 11.855], [6.547, 10.172, 14.043], [1.715, 5.583, 17.615], [9.844, 7.943, 18.499], [0.185, 6.944, 16.398], [2.545, 3.367, 19.659], [1.819, 2.352, 14.18], [5.837, 4.85, 16.083], [8.866, 4.102, 14.169], [5.339, 2.165, 16.345], [7.871, 7.515, 12.919], [7.49, 8.538, 16.695], [4.502, 9.153, 14.346], [7.956, 9.449, 18.547], [9.908, 6.406, 13.913], [8.27, 6.03, 11.443]]}, "notes_on_the_results": {"known_limit": "Where our DFT code holds a lanthanide's 4f shell in the core, it uses pslibrary's PAW files with an added f projector. That projector was set by agreement with VASP, so a repeat in VASP isn't wholly independent. "}, "run_times": ["melt and quench of 2 cells with the learned potential PET-MAD, 64 runs (165 atoms): 2,199 to 6,314 s each on 4 vCPUs (AMD EPYC, Intel Xeon).", "r²SCAN relaxation in our DFT code, 126 runs (165 atoms): 157 to 1,215 s each on 16 vCPUs (AMD EPYC, Intel Xeon).", "HSE06 single point in our DFT code, 4 runs (165 atoms): 413 to 1,012 s each on 16 vCPUs (AMD EPYC, Intel Xeon)."]}